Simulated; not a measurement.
{"title": "CH₂F₂ breaking its C–F bond, on bare hexagonal La₂O₃(0001)", "sort": "an etchant's dissociation", "process": "chemical etching, by neutral molecules or atoms in a vacuum, with no ions, light or solvent", "equation": "the surface + CH₂F₂(g) → CH₂F (on 1 La and 1 O) + F (on 3 La), with the surface's La58–O85 formed", "notation": "A star marks an atom that is bound to the rest of the solid, a dot a dangling bond, and (g) one molecule or atom in the gas.", "surface": "bare hexagonal La₂O₃(0001).", "molecules": ["CH₂F₂, difluoromethane"], "series": [{"series": "A molecule breaks one of its bonds on a bare surface (the surface: bare hexagonal La₂O₃(0001))", "what_changes": "the etchant", "here": "CH₂F₂"}, {"series": "A molecule breaks one of its bonds on a bare surface (the etchant: CH₂F₂)", "what_changes": "the surface and its site", "here": "bare hexagonal La₂O₃(0001)"}], "method": {"slab": "The slab was cut from the bulk crystal, with 2 layers of five planes, of which the lowest is held. Its back is bare and relaxed. For this record DFT relaxed all but the 45 held atoms of the slab's 90 (La₃₆O₅₄), in a periodic cell of 11.79 by 11.79 Å at 120° (1.20 nm²) that is 27.5 Å high. The cell's sides and the held atoms' places were set beforehand, with our DFT code, another plane-wave PAW code.", "dft": "Plane-wave PAW DFT in VASP 6.6.1, with a cutoff of 500 eV, the Γ point alone, Gaussian smearing of 0.01 eV and a dipole correction. Each gas is one molecule in a box, at the same cutoff. The PAW datasets are VASP's C_GW_new, F_GW_new, H_GW, La_GW and O_GW_new, whose projectors are applied in real space on slabs. Structures were converged on r²SCAN+rVV10's own forces, to 0.03 eV/Å unless a doubt says otherwise, by our optimiser, in which a learned potential only chooses the next point. Each energy is then a single point from a fresh start, with its total moment held at a whole number. Where a closed shell on a slab had orbitals that polarise easily, or a narrow gap, a start with opposed moments was tried too, and a triplet if that won, if the gap was narrow or, in r²SCAN+rVV10, if one atom had filled and empty levels close together. A molecule with a small gap was tried at other total moments. Other methods began from r²SCAN+rVV10's moments, and on a slab kept an open shell's total. The lowest state is given, and that search can miss a lower one. The values in HSE06-D3(BJ), rev-vdW-DF2 and RPBE are such single points on r²SCAN+rVV10's structures, and not those methods' own minima or saddles. RPBE has no dispersion term, so can put a state that dispersion binds, as it does a large adsorbed molecule, far too high. Short launches in RPBE start each run, seed its spins, and print the charges of r²SCAN+rVV10's orbitals, which they then hold still. Their energies and forces, of which VASP can warn, aren't used. HSE06's exact exchange is on VASP's coarser grid (PRECFOCK = Fast), which by an estimate puts about 1% of such cases off by 0.02 to 0.05 eV, or over 10% of a small value.", "search": "Paths were searched with the potential PET-MAD (PET-MAD-S 1.6, learned from r²SCAN without spin), with D3(BJ) added. From 1 choice of reacting atoms it relaxed 98 poses with the bonds half made, tried to climb from 5 of them to saddles, and drove the bonds from 10 other starts, and found 11 paths, repeats included. 2 of the lowest paths were then tried in DFT. The record gives one that runs downhill from the gas if there is one, and otherwise the lowest, preferring those without side reactions. Each saddle has a negative curvature in DFT, and was followed down on both sides. A lower path, or another reaction altogether, may exist. Any barrier between the gas and the path's start wasn't searched for in DFT. Beside those counts, a second search from 24 new starts, with another learned potential, offered DFT one further path. The path that is given came from it. The lowest product was sought from poses of the whole gas, and then by 197 relaxations in another learned potential, with the fragments set down at random sites or as in like cases' products. DFT relaxed 3 of the forms that those searches gave. The times that are listed leave out those searches' runs on the potentials.", "zero_point_terms": "They are harmonic, from the vibrations of 14 atoms at and around the reacting bonds, with all the others held. DFT's are from central differences of 0.03 Å, which soften the turning of an X–H, so that a free H₂'s or HF's reads up to about 200i cm⁻¹. "}, "known_errors": ["This sort of step hasn't been checked against measurements. Where 17 saddles from the same search were set against experiments, mostly for small molecules on silicon and metals, r²SCAN+rVV10's energy from the gas was off by 0.38 eV on average (70% of their mean size), and too low in 16. These checks, and any counts of repeated searches, are from calculations in our DFT code, another code. The quickest 26 of 28 steps that were searched afresh in both codes had the same sort of outcome, though in one a search found only a part of the path. Their r²SCAN+rVV10 barriers and other energies differed by a mean 0.018 eV (under 2%), and by at most 0.05 eV but for two reaction energies (0.13 and 0.28 eV), whose searches probably found different products. The other 2 weren't compared.", "In a random 44 steps with a whole barrier, a harder search from another seed moved that by a mean 0.04 eV (3%), and lowered no highest saddle by over 0.05 eV, but in two it found only a barrier 0.3 or 0.5 eV (5 or 48%) higher. Of eight with a partial or stray path, it lowered one by 1.05 eV (75% of those barriers' mean). Of 11 with no barrier, it gave a saddle in one. ", "Energies are electronic ones, extrapolated to no smearing, with no zero-point, thermal or entropy terms and no spin–orbit coupling. They hold for this slab and coverage, and the slab's size wasn't varied for this case.", "The usual search tries only some starts, at nearby pairs of sites, so for a dissociation it can miss a much easier route, such as an attack from another side or by a farther atom."], "doubts": ["Some of these results are doubtful; see the notes after them."], "reacting_bonds": {"mechanism_searched": "One C–F bond parts. The halves were drawn towards open atoms of the surface, but are free to end anywhere, or to part further.", "site_and_mechanism": "with F drawn to La and C to O", "bonds_to_break": ["F94–C91"], "pairs_that_the_search_drew_together": ["La73–F94", "O82–C91"]}, "outcome": "One saddle was found on the path.", "values": [{"quantity": "barrier", "definition": "The energy of the saddle less that of the path's start.", "eV": {"r²SCAN+rVV10": 2.07, "HSE06-D3(BJ)": 2.28, "rev-vdW-DF2": 1.9, "RPBE": 2.02}, "agreement": "The slab's 3 methods with dispersion span 0.38 eV, or 18% of r²SCAN+rVV10's value.", "zero_point_term_to_add_eV": {"r²SCAN+rVV10": -0.07}}, {"quantity": "saddle's energy from the gas", "definition": "The energy of the saddle less that of the reactants apart. It's negative where the saddle lies below the gas's level.", "eV": {"r²SCAN+rVV10": 1.63, "HSE06-D3(BJ)": 1.9, "rev-vdW-DF2": 1.56, "RPBE": 2.13}, "agreement": "The slab's 3 methods with dispersion agree on the sign, and span 0.34 eV, or 21% of r²SCAN+rVV10's value. RPBE, without dispersion, has the same sign as r²SCAN+rVV10.", "zero_point_term_to_add_eV": {"r²SCAN+rVV10": -0.03}}, {"quantity": "reverse barrier", "definition": "The energy of the saddle less that of the path's end.", "eV": {"r²SCAN+rVV10": 3.59, "HSE06-D3(BJ)": 3.79, "rev-vdW-DF2": 3.29, "RPBE": 3.18}, "agreement": "The slab's 3 methods with dispersion span 0.50 eV, or 14% of r²SCAN+rVV10's value.", "zero_point_term_to_add_eV": {"r²SCAN+rVV10": -0.07}}, {"quantity": "largest rise", "definition": "Each method's own largest rise from one state to a later one, between the reactants and the products, among the states that it calculated. In r²SCAN+rVV10 it's from the path's start to the saddle.", "eV": {"r²SCAN+rVV10": 2.07, "HSE06-D3(BJ)": 2.28, "rev-vdW-DF2": 1.9, "RPBE": 2.13}, "agreement": "The slab's 3 methods with dispersion span 0.38 eV, or 18% of r²SCAN+rVV10's value.", "zero_point_term_to_add_eV": {"r²SCAN+rVV10": -0.07}}, {"quantity": "adsorption energy", "definition": "The energy of the path's start less that of the reactants apart. It's negative where the gas binds, before it reacts. Only places near the reacting sites were searched.", "eV": {"r²SCAN+rVV10": -0.44, "HSE06-D3(BJ)": -0.38, "rev-vdW-DF2": -0.34, "RPBE": 0.12}, "agreement": "The slab's 3 methods with dispersion agree on the sign, and span 0.10 eV, or 23% of r²SCAN+rVV10's value. RPBE, without dispersion, has the opposite sign to r²SCAN+rVV10.", "zero_point_term_to_add_eV": {"r²SCAN+rVV10": 0.04}}, {"quantity": "reaction energy", "definition": "The energy of the path's end less that of the reactants apart. It's negative where the step releases energy. The product is the minimum in which this path ends, and may not be the lowest.", "eV": {"r²SCAN+rVV10": -1.96, "HSE06-D3(BJ)": -1.9, "rev-vdW-DF2": -1.73, "RPBE": -1.05}, "agreement": "The slab's 3 methods with dispersion agree on the sign, and span 0.23 eV, or 12% of r²SCAN+rVV10's value. RPBE, without dispersion, has the same sign as r²SCAN+rVV10.", "zero_point_term_to_add_eV": {"r²SCAN+rVV10": 0.04}}], "rate_constants": {"about": "log₁₀ of rates in s⁻¹ over one saddle at one site, by harmonic transition-state theory. Each takes its method's energies, and r²SCAN+rVV10's quantum vibrations of the atoms that the zero-point terms cover, with those under 50 cm⁻¹ raised to that. The spread is that of the methods with dispersion. It isn't the whole error, since tunnelling, other paths, anharmonic motion and the other atoms' entropy are left out. None is given where a barrier is too low for the theory, or from a molecule that the method binds by under 3kT. They haven't been checked against measurements, and aren't rates of growth or etching.", "tables": [{"of": "From the gas over the saddle. It's for a free site and an ideal gas at 1 Torr, and holds while adsorbed molecules mostly desorb again. None is given where they would mostly fill the site.", "rates": [{"celsius": 25, "log10_per_second": {"r²SCAN+rVV10": -25.9, "HSE06-D3(BJ)": -30.4, "rev-vdW-DF2": -24.7, "RPBE": -34.3}, "spread_in_decades": 5.7}, {"celsius": 250, "log10_per_second": {"r²SCAN+rVV10": -13.8, "HSE06-D3(BJ)": -16.4, "rev-vdW-DF2": -13.1, "RPBE": -18.7}, "spread_in_decades": 3.3}, {"celsius": 600, "log10_per_second": {"r²SCAN+rVV10": -7.2, "HSE06-D3(BJ)": -8.7, "rev-vdW-DF2": -6.8, "RPBE": -10.1}, "spread_in_decades": 1.9}]}, {"of": "From the path's start over the saddle. The molecule can desorb instead, so this doesn't rank gases by how readily they react.", "rates": [{"celsius": 25, "log10_per_second": {"r²SCAN+rVV10": -21.4, "HSE06-D3(BJ)": -24.9, "rev-vdW-DF2": -18.5, "RPBE": null}, "spread_in_decades": 6.4}, {"celsius": 250, "log10_per_second": {"r²SCAN+rVV10": -6.7, "HSE06-D3(BJ)": -8.7, "rev-vdW-DF2": -5.0, "RPBE": null}, "spread_in_decades": 3.7}, {"celsius": 600, "log10_per_second": {"r²SCAN+rVV10": 1.2, "HSE06-D3(BJ)": 0.0, "rev-vdW-DF2": 2.2, "RPBE": null}, "spread_in_decades": 2.2}]}, {"of": "Backwards from the path's end over the saddle.", "rates": [{"celsius": 25, "log10_per_second": {"r²SCAN+rVV10": -46.6, "HSE06-D3(BJ)": -50.0, "rev-vdW-DF2": -41.5, "RPBE": -39.7}, "spread_in_decades": 8.5}, {"celsius": 250, "log10_per_second": {"r²SCAN+rVV10": -20.7, "HSE06-D3(BJ)": -22.6, "rev-vdW-DF2": -17.8, "RPBE": -16.7}, "spread_in_decades": 4.8}, {"celsius": 600, "log10_per_second": {"r²SCAN+rVV10": -6.9, "HSE06-D3(BJ)": -8.0, "rev-vdW-DF2": -5.1, "RPBE": -4.5}, "spread_in_decades": 2.9}]}]}, "notes": ["A separate search over sites and conformers found no product of this equation alone that lies more than 0.05 eV below this path's."], "states": {"about": "All of these are r²SCAN+rVV10's, unless a key names another method. An atom's number is its place in the cell, and a bonded neighbour is any atom within about 1.3 times the sum of the covalent radii, which at a saddle can be a mere contact. Energies count from the surface before the step, with any arriving gas far away. An imaginary wavenumber is from DFT's curvature along a direction that the optimiser's model gave, so its size is roughly a lower limit. Stiff vibrations are the harmonic ones above 1300 cm⁻¹, of the atoms around the reacting bonds alone. A slab's gap and edges are those of the whole thin slab at its k-points, surface states and underside included, so they aren't the material's own. Where a molecule has no bound empty level, its LUMO is a state of its box. The dipole is the whole cell's, and is positive where its positive end is on top. Bader's charges are from VASP's smooth valence density, in basins that critic2 found, and in tests lay up to 0.23 e from those of our DFT code (about 6% of Si's, and 10% of H's). ", "in_order": [{"state": "the surface before the step", "is": "a minimum", "bonded_neighbours_Å": {"La73": "O84 2.35, O82 2.35, O85 2.35, O64 2.72, O68 2.72, O67 2.72", "O82": "La73 2.35, La79 2.35, La74 2.35"}, "bader_charges_e": {"La73": 2.08, "O82": -1.37}, "gap_eV": {"r²SCAN+rVV10": 4.46, "HSE06-D3(BJ)": 5.38}, "band_edges_from_the_vacuum_eV": {"r²SCAN+rVV10": {"highest_filled": -5.8, "lowest_empty": -1.34}, "HSE06-D3(BJ)": {"highest_filled": -6.45, "lowest_empty": -1.07}}, "dipole_e_Å": 0.01}, {"state": "the arriving gas", "is": "a molecule of CH₂F₂", "lengths_Å": {"F94–C91": 1.36}, "stiff_vibrations_per_cm": [1437, 1518, 3028, 3103], "bonded_neighbours_Å": {"C91": "H92 1.09, H93 1.09, F94 1.36, F95 1.36", "F94": "C91 1.36"}, "bader_charges_e": {"C91": 1.16, "F94": -0.67}, "homo_lumo_gap_eV": {"r²SCAN+rVV10": 8.4, "HSE06-D3(BJ)": 9.16}}, {"state": "the path's start", "is": "a minimum", "energy_eV": -0.44, "lengths_Å": {"F94–C91": 1.37, "La73–F94": 2.93, "O82–C91": 2.89}, "stiff_vibrations_per_cm": [1442, 1468, 3064, 3161], "bonded_neighbours_Å": {"La73": "O84 2.34, O85 2.35, O82 2.36, O68 2.73, O67 2.74, O64 2.75, F94 2.93", "O82": "La79 2.33, La74 2.36, La73 2.36", "C91": "H93 1.09, H92 1.09, F95 1.37, F94 1.37", "F94": "C91 1.37, La73 2.93"}, "bader_charges_e": {"La73": 2.09, "O82": -1.36, "C91": 1.11, "F94": -0.68, "sum over the atoms from the gas": -0.03}, "gap_eV": {"r²SCAN+rVV10": 4.46, "HSE06-D3(BJ)": 5.28}, "dipole_e_Å": 0.32, "other_bonds_since_the_reactants": "La74–F95 formed"}, {"state": "the saddle", "is": "a saddle", "energy_eV": 1.63, "lengths_Å": {"F94–C91": 1.94, "La73–F94": 2.35, "O82–C91": 2.1}, "imaginary_wavenumber_per_cm": 624, "stiff_vibrations_per_cm": [1509, 3130, 3248], "bonded_neighbours_Å": {"La73": "O84 2.35, O85 2.35, O82 2.47, O68 2.75, O64 2.76, O67 2.92, F94 2.35", "O82": "La79 2.39, La74 2.43, La73 2.47", "C91": "H93 1.08, H92 1.08, F95 1.33", "F94": "La73 2.35"}, "bader_charges_e": {"La73": 2.13, "O82": -1.23, "C91": 0.83, "F94": -0.68, "sum over the atoms from the gas": -0.23}, "gap_eV": {"r²SCAN+rVV10": 2.85, "HSE06-D3(BJ)": 3.88}, "dipole_e_Å": 0.07, "other_bonds_since_the_reactants": "La74–F95 formed"}, {"state": "the path's end", "is": "a minimum", "energy_eV": -1.96, "lengths_Å": {"F94–C91": 2.81, "La73–F94": 2.46, "O82–C91": 1.35}, "stiff_vibrations_per_cm": [1404, 1511, 2968, 3051], "bonded_neighbours_Å": {"La73": "O84 2.34, O85 2.36, O64 2.51, O82 2.64, O68 2.79, O67 2.89, F94 2.46", "O82": "C91 1.35, La79 2.46, La73 2.64, La74 2.74", "C91": "H92 1.10, H93 1.10, O82 1.35, F95 1.46", "F94": "La73 2.46, La77 2.52, La74 2.83"}, "bader_charges_e": {"La73": 2.13, "O82": -1.31, "C91": 1.08, "F94": -0.82, "sum over the atoms from the gas": -0.3}, "gap_eV": {"r²SCAN+rVV10": 4.26, "HSE06-D3(BJ)": 5.15}, "dipole_e_Å": 0.02, "other_bonds_since_the_reactants": "La58–O85, La74–F94, La74–F95 and La77–F94 formed"}]}, "structures": {"about": "Positions in Å of the reacting groups and the atoms that hold them, with the vacuum along +z. The minima and saddles are r²SCAN+rVV10's. The slab is periodic in its plane, so two bonded atoms may be printed a cell apart.", "the path's start": "O64 0.00 -0.03 14.15; O67 3.92 -0.02 14.16; O68 1.94 3.39 14.16; La73 1.96 1.13 15.70; La74 0.00 4.54 15.69; La77 3.94 4.54 15.65; La79 -2.00 1.12 15.61; O82 -0.05 2.24 16.24; O84 1.96 -1.13 16.28; O85 3.94 2.27 16.22; C91 0.73 2.67 18.98; H92 0.83 2.73 20.07; H93 -0.18 2.20 18.61; F94 1.81 1.97 18.50; F95 0.80 3.94 18.48", "the saddle": "O64 -0.06 0.09 14.20; O67 3.99 -0.07 14.11; O68 1.81 3.40 14.21; La73 1.94 1.15 15.79; La74 0.00 4.58 15.67; La77 3.93 4.57 15.64; La79 -2.01 1.10 15.61; O82 -0.13 2.30 16.49; O84 1.96 -1.17 16.16; O85 3.97 2.29 16.07; C91 0.07 2.58 18.56; H92 0.46 2.16 19.48; H93 -0.99 2.44 18.37; F94 1.65 1.57 18.09; F95 0.46 3.85 18.42", "the path's end": "O64 0.08 0.25 14.31; O67 3.88 -0.29 14.11; O68 1.60 3.50 14.23; La73 1.96 1.16 15.71; La74 0.06 4.57 15.84; La77 3.81 4.58 15.78; La79 -2.07 1.07 15.55; O82 -0.24 2.05 16.86; O84 1.95 -1.08 16.38; O85 4.02 2.24 15.40; C91 -0.28 2.34 18.17; H92 0.67 2.21 18.69; H93 -1.12 1.88 18.71; F94 2.17 3.18 17.09; F95 -0.54 3.77 18.31"}, "notes_on_the_results": {"doubts": ["Another proposed path, which might be lower, came to nothing in DFT. A self-consistent calculation didn't converge."]}, "run_times": ["search for the step's paths with the learned potential PET-MAD and D3(BJ) (95 atoms): 3,343 s on 16 vCPUs (AMD EPYC).", "starts for a second search with the learned potential PET-MAD and D3(BJ) (95 atoms): 257 s on 8 vCPUs (AMD EPYC).", "searches for saddles and their ends with a learned potential, and not DFT (95 atoms): 31 s on one shared H100.", "single points on a second search's paths with the learned potential PET-MAD and D3(BJ) (95 atoms): 35 s on 4 vCPUs (Intel Xeon).", "r²SCAN+rVV10 relaxation in VASP, with the learned potential PET-MAD choosing the steps, 8 runs (90 to 95 atoms): 772 to 4,615 s each on 32 vCPUs (AMD EPYC).", "r²SCAN+rVV10 single point in VASP, after a rough start in RPBE, 10 runs (90 to 95 atoms): 479 to 1,404 s each on 32 vCPUs (AMD EPYC, Intel Xeon).", "r²SCAN+rVV10 relaxation of a molecule in VASP, with the learned potential PET-MAD choosing the steps (5 atoms): 182 s on 8 vCPUs (AMD EPYC).", "r²SCAN+rVV10 single point of a molecule in VASP, after a rough start in RPBE (5 atoms): 83 s on 8 vCPUs (Intel Xeon).", "r²SCAN+rVV10 search for saddles and their ends in VASP, with the learned potential PET-MAD choosing the steps (95 atoms): 16,601 s on 32 vCPUs (Intel Xeon).", "rev-vdW-DF2 single point of a molecule in VASP, after a rough start in RPBE (5 atoms): 37 s on 8 vCPUs (AMD EPYC).", "RPBE single point of a molecule in VASP, after a rough start in RPBE (5 atoms): 20 s on 8 vCPUs (AMD EPYC).", "HSE06-D3(BJ) single point of a molecule in VASP, after a rough start in RPBE (5 atoms): 31 s on 8 vCPUs (AMD EPYC).", "rev-vdW-DF2 single point in VASP, after a rough start in RPBE, 4 runs (90 to 95 atoms): 535 to 650 s each on 16 vCPUs (AMD EPYC).", "RPBE single point in VASP, after a rough start in RPBE, 4 runs (90 to 95 atoms): 269 to 829 s each on 16 vCPUs (AMD EPYC, Intel Xeon).", "HSE06-D3(BJ) single point in VASP, after a rough start in RPBE, 4 runs (90 to 95 atoms): 927 to 1,225 s each on 32 vCPUs (AMD EPYC, Intel Xeon).", "r²SCAN+rVV10 force constants by finite differences in VASP, 4 runs (90 to 95 atoms): 11,502 to 16,012 s each on 32 vCPUs (AMD EPYC).", "r²SCAN+rVV10 force constants by finite differences in VASP (5 atoms): 788 s on 8 vCPUs (AMD EPYC)."]}